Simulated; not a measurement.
{"formula": "C26H20N2O4S4", "space_group": "P-1", "property": "band gap", "method": {"name": "HSE06, without phonons or spin–orbit coupling, but for the values that name the coupling", "program": "dft", "known_error": ""}, "notes": ["Coordinates of k are in the reciprocal axes of the conventional cell."], "caution": "The crystal's structure or ground state is in some doubt; see the notes after the results.", "structure": {"cell": {"a": 4.848, "b": 5.418, "c": 22.508, "alpha": 83.82, "beta": 91.99, "gamma": 81.71}, "sites": [["C", "2i", -0.0661, 0.225, 0.2286], ["C", "2i", 0.0105, 0.2833, 0.5734], ["C", "2i", 0.0587, 0.471, 0.5299], ["C", "2i", 0.1148, 0.6925, 0.9305], ["C", "2i", 0.1649, 0.2786, 0.6274], ["C", "2i", 0.0707, 0.5811, 0.1783], ["C", "2i", 0.2758, 0.6362, 0.8752], ["C", "2i", 0.1419, 0.3137, 0.2662], ["C", "2i", 0.2935, 0.8086, 0.9736], ["C", "2i", 0.2248, 0.5259, 0.2377], ["C", "2i", 0.3344, 0.4642, 0.6261], ["C", "2i", 0.5181, 0.5126, 0.6732], ["C", "2i", 0.4186, 0.6285, 0.2711], ["H", "2i", 0.0756, 0.177, 0.0834], ["H", "2i", -0.0527, 0.481, 0.0485], ["H", "2i", 0.1347, 0.8459, 0.434], ["H", "2i", 0.1523, 0.1494, 0.6671], ["H", "2i", 0.2001, 0.8217, 1.0168], ["H", "2i", 0.4289, 0.4662, 0.8853], ["H", "2i", 0.3868, 0.7921, 0.8605], ["H", "2i", 0.5016, 0.699, 0.9817], ["H", "2i", 0.3194, 0.9977, 0.9546], ["H", "2i", 0.4886, 0.2064, 0.7432], ["O", "2i", 0.194, 0.9511, 0.7616], ["O", "2i", 0.081, 0.7494, 0.1388], ["N", "2i", 0.097, 0.6074, 0.824], ["S", "2i", 0.2997, 0.6435, 0.5571], ["S", "2i", 0.3008, 0.2312, 0.3352]], "relaxed_in": "r²SCAN+rVV10", "starting_structure": "a measured one from the Crystallography Open Database"}, "values": {"band_gap_eV": 1.72, "gap_type": "direct", "valence_top_at": "zone-boundary point k = (0.5, 0.5, 0.5)", "conduction_bottom_at": "zone-boundary point k = (0.5, 0.5, 0.5)", "least_direct_gap_eV": 1.72, "band_gap_with_spin_orbit_eV": 1.72}, "ground_state": {"method": "r²SCAN+rVV10", "program": "dft", "energy_above_hull_meV_per_atom": 207, "band_gap_eV": 1.22, "magnetic_order": "none"}, "notes_on_the_results": {"notes": ["Spin–orbit coupling doesn't change the gap in r²SCAN on this structure, and so is taken not to change HSE06's.", "The remaining notes are on the crystal's structure and ground state.", "The crystal's relaxation moved far from the starting structure.", "Its volume ends 10% smaller and its cell's a ends 8% shorter than in the measured structure from which it began. The calculation leaves out thermal and zero-point expansion."]}, "run_times": {"this_property": ["HSE06 single point with band energies (56 atoms, 25 k-points, bands at 7 k-points): 30 s on 32 vCPUs (AMD EPYC).", "r²SCAN single point, 2 runs (56 atoms): 7 s (25 k-points) and 20 s (72 k-points) on 16 vCPUs (AMD EPYC).", "r²SCAN single point with band energies, 2 runs (56 atoms, 25 k-points): 11 s (bands at 17 k-points) and 20 s (bands at 86 k-points) on 16 vCPUs (AMD EPYC).", "r²SCAN+SOC single point with band energies (56 atoms, 25 k-points, with a search for the band edges over many further k-points): 42 s on 16 vCPUs (Intel Xeon).", "Together these used 43 vCPU-minutes.", "Of these, the runs added for a study of the band edges with spin–orbit coupling (methods run: r²SCAN, r²SCAN+SOC) used 27 vCPU-minutes.", "A calculation may also rest on runs that weren't added for it."]}}